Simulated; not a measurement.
{"formula": "Y3CS2", "space_group": "Immm", "property": "orbital make-up of the electronic states", "method": {"name": "r²SCAN, with Löwdin's projections of the states", "program": "our DFT code", "known_error": "In our tests on 61 crystals, our DFT code and VASP agreed within 0.05 eV on a centre and 1 point on a share nine times in ten, but another choice of orbitals often changes a share by 10 to 60% of itself, and typically moves a centre by 0.1 eV, or by 0.3 for an early metal's d and 0.7 for a metal's p."}, "notes": ["Our DFT code projects the states on free atoms' orbitals, made orthogonal by Löwdin's method, and our own script averages over energy, so counts and shares are approximate.", "A shell's centre is the mean energy of the middle 80% of its filled states, over all its element's atoms, and its marks are the means around their 10% and 90% points. Its count includes its share of the bonds, so a formally empty shell has one too.", "Energies are from the Fermi level, and states are counted down to −17 eV. A shell may have gaps between its marks, so its centre is a mean and needn't be a level. Weight in a distant band can pull a mark far out, and the centre too.", "Densities of states are of both spins, and are converged to about 5%, except beside narrow peaks and in dips. Those at the Fermi level are averaged over about 0.1 eV, so beside a steep edge they take in its tail.", "The rest of the states lies in shells that aren't named, such as most elements' outer s, or in no orbital, as between the atoms. Most metals' empty p shells aren't projected on, so their neighbours' counts and shares take in part of that weight.", "The d shell of Y is wide enough to take in part of the neighbours' states, so its weight in the filled states and at the Fermi level can be too high."], "structure": {"cell": {"a": 3.742, "b": 5.411, "c": 11.705}, "sites": [["Y", "2a", 0, 0, 0], ["Y", "4i", 0, 0, 0.3581], ["C", "2d", 0.5, 0, 0.5], ["S", "4j", 0.5, 0, 0.1723]], "relaxed_in": "r²SCAN", "starting_structure": "a calculated one from the Open Quantum Materials Database"}, "values": {"filled_shells": {"Y 4d": {"electrons_per_atom": 2.0, "centre_eV": null, "lower_mark_eV": null, "upper_mark_eV": -0.8}, "C 2p": {"electrons_per_atom": 3.4, "centre_eV": -2.18, "lower_mark_eV": -2.8, "upper_mark_eV": -1.7}, "S 3p": {"electrons_per_atom": 4.7, "centre_eV": -5.1, "lower_mark_eV": -6.1, "upper_mark_eV": -4.0}}, "states_at_the_fermi_level_per_eV_per_atom": 0.25, "mean_states_per_eV_per_atom_in_ranges_from_the_fermi_level": {"−1.5 to 0 eV": 0.12, "−0.3 to 0 eV": 0.22, "0 to 0.3 eV": 0.28, "0 to 1.5 eV": 0.37}, "shares_at_the_fermi_level_percent": {"Y 4d": 82, "S 3p": 7, "C 2p": 6, "the rest": 5}, "states_at_the_fermi_level_per_eV_per_atom_of_its_element": {"Y 4d": 0.4, "C 2p": 0.09, "S 3p": 0.05}}, "ground_state": {"method": "r²SCAN", "program": "our DFT code", "energy_above_hull_meV_per_atom": 33, "magnetic_order": "none"}, "notes_on_the_results": {"notes": ["Part of Y 4d lies far down, among the s bands, which pull its lower mark down to −10.9 eV, and can pull its centre too, which comes out at −3.95 eV, so neither is given as a value.", "Within 1.5 eV of the Fermi level the density of states, per eV and atom and averaged over about 0.1 eV, is highest (0.44) at +1.30 eV. Within 1.5 eV of the Fermi level it is lowest (0.026) at −1.30 eV.", "The remaining notes are on the crystal's structure and ground state.", "The crystal lies 33 meV per atom above another structure of this formula, one built by analogy with a form of Y₆C₂OS₃, in space group C2/m."]}, "run_times": {"this_property": ["Our DFT code, r²SCAN single point with density of states (6 atoms, 10×10×10 k-mesh, 18×18×18 k-mesh for the density of states): 22 s on 16 vCPUs (AMD EPYC)."]}}